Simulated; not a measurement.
{"formula": "Ba8NiPd2", "space_group": "C2/m", "property": "plasma frequency and Fermi velocity", "method": {"name": "r²SCAN+rVV10", "program": "The DFT code and BoltzTraP2 26.3.1", "known_error": "In our tests on 28 metals, its plasma frequencies missed the measured ones by 13% in the median and were mostly too high, most of all in the magnets Fe and FeSn, at 1.7 and 2.6 times the measured."}, "notes": ["BoltzTraP2 interpolated the bands from 922 irreducible k-points. The sums over the Fermi surface are at 300 K, without spin–orbit coupling. The plasma frequency is Drude's, unscreened. All electrons are taken to have one mean free path λ, which isn't calculated. Correlations that make electrons heavier are left out.", "These are the figures of the magnetic order that is given, and can change much with that order.", "The remaining notes are on the crystal's structure and ground state.", "r²SCAN+rVV10 can give a metal moments that are too large, or that the real one lacks, and can choose the wrong order."], "caution": "The crystal's structure or ground state is in some doubt; see the notes after the results.", "values": {"plasma_frequency_eV": 1.41, "rms_fermi_velocity_1e5_m_per_s": 2.34, "resistivity_times_mean_free_path_1e-16_ohm_m2": 63.1, "lowest_plasma_frequency_eV": 1.22, "highest_plasma_frequency_eV": 1.61, "resistivity_times_mean_free_path_along_best_axis_1e-16_ohm_m2": 50.8, "resistivity_times_mean_free_path_along_worst_axis_1e-16_ohm_m2": 77.9, "spin_polarisation_of_current_percent": -17}, "structure": {"cell": {"a": 14.916, "b": 8.297, "c": 8.369, "beta": 88.3}, "sites": [["Ba", "4i", 0.1995, 0, 0.1135], ["Ba", "4i", 0.282, 0, 0.5943], ["Ba", "8j", 0.0326, 0.2419, 0.745], ["Ni", "2a", 0, 0, 0], ["Pd", "4i", 0.0927, 0, 0.4525]], "relaxed_in": "r²SCAN+rVV10", "starting_structure": "a calculated one from the Alexandria database"}, "ground_state": {"method": "r²SCAN+rVV10", "program": "dft", "energy_above_hull_meV_per_atom": 78, "magnetic_order": "ferromagnetic", "kind_of_order_is_decided_in_this_method": false}, "notes_on_the_results": {"notes": ["The plasma frequency is 1.61 eV at 4° from the normal to the bc plane, 1.36 at 4° from c and 1.22 along b, with a root mean square of 1.41.", "The resistivity times λ is 50.8 × 10⁻¹⁶ Ω m² at 2° from the normal to the bc plane, 66.5 at 2° from c and 77.9 along b, with a harmonic mean of 63.1.", "The mean plasma frequency is 0.91 eV for the majority spin and 1.07 eV for the minority spin, which add in squares. In these sums the two spins have 0.32 and 0.33 states per eV and atom, with root-mean-square velocities of 2.16 and 2.51 × 10⁵ m/s. With one relaxation time, the current's spin polarisation is 17%, in favour of the minority spin.", "The remaining notes are on the crystal's structure and ground state.", "The magnetic order is undecided, since no order with opposed spins was tried."]}, "run_times": {"this_property": ["r²SCAN+rVV10 single point with band energies, 8 runs (11 atoms, 180 k-points, spin-polarised): from 62 s (bands at 46 k-points) to 4.8 min (bands at 320 k-points) on 16 vCPUs, summing to 24 min.", "BoltzTraP2, band interpolation and Boltzmann transport, 4 runs (11 atoms): from 3 s (15 bands, 46 irreducible k-points) to 6 s (15 bands, 922 irreducible k-points) on 4 vCPUs (Intel Xeon), summing to 16 s.", "Together these used 6.5 vCPU-hours."]}}